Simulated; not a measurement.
{"formula": "Ba2GeTe2Se2", "space_group": "P2_1/m", "property": "point defect", "of": {"defect": "Ce on Ba's site", "site_is_one_of": [["Ba", "2e", 0.219, 0.25, 0.0546], ["Ba", "2e", 0.2292, 0.25, 0.5568]]}, "method": {"name": "r²SCAN+rVV10 supercell at one k-point, searched from several starting structures in PBEsol, corrected for its size, and set against HSE06's band edges", "program": "VASP 6.6.1, with our DFT code for the band edges and the permittivity, and pydefect 0.10.1 for the correction", "known_error": "Levels of a 4f shell weren't checked against measurement, but in r²SCAN Eu's lay 1.1 and 2.9 eV nearer the valence band, in two crystals, than an empirical model of spectra puts them; formation energies were 0.5 eV off for Schottky and Frenkel pairs, nearly all in halides, and a like calculation of neutral oxygen vacancies was 0.8 eV off."}, "notes": ["Charges from +2 to 0 were calculated, in a supercell of 56 atoms whose images lie 12.3 Å apart. There, at one mean-value k-point, away from Γ, VASP relaxed twelve defect structures with PBEsol, and then, with r²SCAN+rVV10, the best at each charge that the defect held. A relaxation stops, often at its first step in the second functional, once it is predicted to gain under 4 meV more in the first or 8 meV in the second, and that gain is counted. One that runs out of steps may have up to 50 meV left. The size correction (after Kumagai and Oba) uses a static permittivity of 11.3 to 14.1 by axis.", "Only the nearest neighbours are listed, so longer bonds may be left out.", "The remaining notes are on the crystal's structure and ground state.", "Without spin–orbit coupling, a narrow gap in r²SCAN+rVV10 of a compound of Sb, Te, Hg or Tl can be too wide as well as too narrow.", "With spin–orbit coupling a gap in r²SCAN+rVV10 is usually too narrow, so it needn't be nearer the real one than the gap without."], "caution": "Some of these results are doubtful; see the notes after them.", "values": {"stable_charges": null, "transition_levels": null, "formation_energy_with_fermi_level_at_valence_band_top_eV": null, "formation_energy_with_fermi_level_in_mid_gap_eV": null}, "structure": {"cell": {"a": 7.429, "b": 7.211, "c": 9.296, "beta": 108.36}, "sites": [["Ba", "2e", 0.219, 0.25, 0.0546], ["Ba", "2e", 0.2292, 0.25, 0.5568], ["Ge", "2e", 0.7856, 0.25, 0.1989], ["Te", "2e", 0.6062, 0.25, 0.3955], ["Te", "2e", 0.6144, 0.25, 0.9112], ["Se", "4f", 0.0039, 0.0041, 0.7458]], "relaxed_in": "r²SCAN+rVV10", "starting_structure": "a calculated one from the Materials Project"}, "ground_state": {"method": "r²SCAN+rVV10", "program": "our DFT code", "energy_above_hull_meV_per_atom": 0, "magnetic_order": "none"}, "notes_on_the_results": {"notes": ["The band edges are HSE06's, by our DFT code, 1.6 eV apart. Aligned by the mean electrostatic potential, HSE06's valence-band top lies 0.24 eV below r²SCAN+rVV10's, and its conduction-band bottom 0.19 eV above r²SCAN+rVV10's, whose gap is 1.11 eV with the supercell's settings. These values leave out spin–orbit coupling, which narrows the ground state's gap by 0.11 eV. Unless it is said below, a deep level stays put while those edges move, so its depth changes by that edge's shift.", "The defect's levels aren't settled, since at a charge of +2 and 0 a run didn't finish or didn't settle.", "The study goes on without counting those runs of the defect, so none of the numbers below is settled. That leaves no calculated state at a charge of +2 and 0, though one there may be stable. It may lie far lower, so any formation energy below may be far too high, and any charge beyond those that were calculated is a guess. As the Fermi level rises through the gap, the defect's charge goes from +1 to 0. (+1/0) isn't settled: at a charge of 0, a state that holds its electron may be missing. It isn't known whether the defect can turn negative.", "At a charge of +1, with one unpaired electron and 95% of the atoms' spin on one Ce, it has 4 Se at 3.14 Å, 4 Te at 3.37 to 3.61 Å and 2 Ge at 3.74 to 4.00 Å, where Ba had 4 Se at 3.32 to 3.39 Å, 4 Te at 3.55 to 3.79 Å and 2 Ge at 3.86 to 4.00 Å.", "Formation energy, not settled: 0.50 eV with the Fermi level in mid-gap (−0.27 eV at the valence-band top and 1.22 eV or less at the conduction-band bottom), under the conditions of growth that favour the defect most, with chemical potentials, counted from the elements at 0 K, of −4.59 eV for Ce and −4.33 eV for Ba, in equilibrium with solid Ba₂Ge₂Te₅ from the Materials Project, solid Ba₂GeTeSe₃ from our own calculations, solid BaCe₂Se₄ (structure by analogy) and solid CeTe₂Se (structure by analogy). Where the energy is below zero, the defect would form until it had moved the Fermi level.", "At a charge of +2 and 0 at least one starting structure didn't settle, or rearranged the whole cell, and is left out. It didn't settle on every site, so a lower one may have been missed. Where Ce has a partly filled d or f shell, its levels are less sure, since r²SCAN misplaces such a shell. Spin–orbit coupling is left out, though it is strong in the f shell of Ce.", "These further numbers aren't settled. A state at a charge of 0 isn't counted, since some of the charge is in a band. If it is counted, then by r²SCAN+rVV10's own states, at +1 and 0, (+1/0) lies 0.14 eV below the conduction-band bottom. A carrier in a wide orbital is counted from its band edge there, and moves with it from r²SCAN to HSE06. The energy of so spread an electron depends on the cell. At its one k-point, the perfect crystal's lowest empty level lies 0.11 eV above the conduction-band bottom."]}, "run_times": {"this_property": ["Our DFT code, r²SCAN single point (14 atoms, 24 k-points): 16 s on 4 vCPUs (AMD EPYC).", "Our DFT code, r²SCAN single point (14 atoms, 90 k-points): 15 s on 16 vCPUs (AMD EPYC).", "Our DFT code, r²SCAN single point with band energies (14 atoms, 24 k-points, bands at 75 k-points): 16 s on 16 vCPUs (AMD EPYC).", "Our DFT code, r²SCAN single point with band energies (14 atoms, 24 k-points, bands at 22 k-points): 26 s on 4 vCPUs (AMD EPYC).", "Our DFT code, HSE06 single point with band energies (14 atoms, 36 k-points, bands at 3 k-points): 3.2 min on 32 vCPUs (AMD EPYC).", "Our DFT code, r²SCAN single point with band energies (14 atoms, 40 k-points, bands at 4 k-points): 19 s on 4 vCPUs (AMD EPYC).", "Our DFT code, r²SCAN DFPT Γ-point phonons, permittivity and Born charges with their ground state (14 atoms, 60 k-points, further k-points of its own for the field's response): 3.7 min on 16 vCPUs (AMD EPYC).", "pydefect, finite-size charge corrections, 3 runs: 3 s each on 4 vCPUs, summing to 9 s.", "Its runs, timed or not, include those on the perfect crystal, and any on an element, but not those behind its hull of competing phases."]}}